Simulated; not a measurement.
{"formula": "Ca3ZnO4", "space_group": "P4/mmm", "property": "surface energy and band edges", "of": {"face": "(1 1 1)", "terminations": ["CaO, with CaO at 0.61 Å and ZnO at 1.14 Å beneath it as cut", "CaO, with ZnO at 0.54 Å beneath it as cut"]}, "method": {"name": "r²SCAN on a slab, with HSE06 for the band edges that are marked so", "program": "dft", "known_error": "In our tests on ten faces, ionisation energies were on average 0.4 eV off in HSE06 and 0.8 in r²SCAN, and up to 1.1 and 1.7 too low (MgO), and seven faces' affinities 0.3 and 0.4 eV off on average, and up to 0.9 and 1.2; the surface energy is untested."}, "notes": ["The band edges are the crystal's own, and leave out the face's states in the gap, which either side may hold.", "The cut breaks 17.8 Ca–O (2.36 to 2.46 Å) and 4.5 Zn–O (2.36 Å) bonds per nm², for the two new faces together.", "The slab's two sides differ, so its energy and stress are their means, and any pair of numbers is in the order of the terminations.", "The slab is bare and stoichiometric. A learned potential (PET-OMat) chose its cut and starting positions, from which r²SCAN relaxed it, with its middle held. A reconstruction may have been missed.", "The remaining notes are on the crystal's structure and ground state.", "The gap in r²SCAN is typically 20 to 30% too narrow, by our tests."], "caution": "Some of these results are doubtful; see the notes after them.", "values": {"mean_surface_energy_J_per_m2": null, "ionisation_energy_eV": [4.14, 4.2], "electron_affinity_eV": [1.14, 1.2], "ionisation_energy_hse06_eV": [4.77, 4.82], "electron_affinity_hse06_eV": [0.79, 0.85], "filled_surface_states_above_valence_top_eV": 0.4, "mean_tensile_surface_stress_averaged_over_directions_N_per_m": 0.2, "outer_atoms_move_out_from_slab_middle_A": [{"Ca": 0.04, "O": 0.02}, {"O": -0.02, "Ca": -0.02}]}, "structure": {"cell": {"a": 3.335, "c": 9.232}, "sites": [["Ca", "1a", 0, 0, 0], ["Ca", "2h", 0.5, 0.5, 0.263], ["Zn", "1b", 0, 0, 0.5], ["O", "1c", 0.5, 0.5, 0], ["O", "1d", 0.5, 0.5, 0.5], ["O", "2g", 0, 0, 0.2666]], "relaxed_in": "r²SCAN", "starting_structure": "a calculated one from the Alexandria database", "slab": {"atoms": 64, "thickness_A": 18.3, "surface_cell": {"a": 4.72, "b": 9.82, "gamma": 76.1}}}, "ground_state": {"method": "r²SCAN", "program": "dft", "energy_above_hull_meV_per_atom": 84, "magnetic_order": "none"}, "notes_on_the_results": {"notes": ["Relaxed in a learned potential, the crystal would itself distort in this face's cell. That may have lowered the surface energy by up to 0.10 J/m², so it isn't given as a value. The slab's free planes may have distorted too, so its other values are less sure.", "The surface stress isn't converged with thickness: a thinner slab gives 0.6 N/m.", "Another cut of this face, which the learned potential puts about as low or lower, wasn't calculated to the end or failed a check."]}, "run_times": {"this_property": ["The learned potential PET-OMat, first guess at the structure, which DFT may not use (8 atoms): 14 s on 4 vCPUs (AMD EPYC).", "The learned potential PET-OMat, screening and relaxations of candidate slabs, 4 runs (at most 128 atoms): from 47 s (1 face) to 4.5 min (14 faces) on 16 vCPUs, summing to 7.9 min.", "r²SCAN single point, 11 runs (cell with vacuum): from 13 s (40 atoms, 10 k-points) to 64 s (128 atoms, 10 k-points) on 16 vCPUs (AMD EPYC), summing to 6.9 min.", "r²SCAN single point, 7 runs: from 8 s (8 atoms, 165 k-points) to 54 s (40 atoms, 9 k-points, cell with vacuum) on 4 vCPUs (AMD EPYC), summing to 3.0 min.", "r²SCAN relaxation in a fixed cell, 8 runs (cell with vacuum): from 24 s (40 atoms, 8 k-points, 5 steps) to 93 s (88 atoms, 6 k-points, 9 steps) on 16 vCPUs (AMD EPYC), summing to 5.7 min.", "r²SCAN single point with band energies, 4 runs (cell with vacuum): from 47 s (64 atoms, 10 k-points, bands at 18 k-points) to 2.4 min (128 atoms, 10 k-points, bands at 13 k-points) on 16 vCPUs (AMD EPYC), summing to 6.0 min.", "r²SCAN single point with band energies, 2 runs (8 atoms, bands at 1 k-point): 5 s (50 k-points) and 6 s (72 k-points) on 4 vCPUs (AMD EPYC).", "HSE06 single point with band energies (8 atoms, 50 k-points, bands at 3 k-points): 7 s on 16 vCPUs (AMD EPYC).", "HSE06 single point, 4 runs (cell with vacuum): from 54 s (40 atoms, 6 k-points) to 2.0 min (80 atoms, 3 k-points) on 16 vCPUs (AMD EPYC), summing to 5.0 min.", "Together these used 8.6 vCPU-hours.", "These runs were for 4 cuts of its faces together."]}}